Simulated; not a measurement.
{"formula": "PdPaS3", "space_group": "P2_1/c", "property": "electric field gradients and quadrupole couplings", "method": {"name": "r²SCAN", "program": "dft", "known_error": "In our tests on 74 crystals, none a known magnet or with a U, 83 quadrupole couplings lay typically 10% from the measured ones, but small ones can be far off, and in four salts with nearly degenerate d orbitals Fe's Mössbauer splittings were mostly 1.6 to 3 times too large."}, "notes": ["The gradients are for atoms at rest. Vzz is the tensor's principal value of largest size. A coupling is the size of eQVzz/h, for the isotope's tabulated quadrupole moment Q (Stone, IAEA, INDC(NDS)-0833, 2021). A site's number counts its element's sites in the structure's order.", "Spin–orbit coupling is left out, which can move the gradients at and beside Pa. In our tests it moved some heavy elements' by next to nothing, and Bi's in Bi₂Se₃ by over half.", "The gradients are those of the magnetic state, whose order, uneven filling of the orbitals or slight distortion can give a site a gradient or an asymmetry that the structure's symmetry forbids. Where it makes a site's atoms differ, the largest is given. An NQR line leaves out the hyperfine field of that order, which would split it.", "The remaining notes are on the crystal's structure and ground state.", "Few compounds of Pa have been made, so a missing competing phase is likelier than usual.", "r²SCAN can choose the wrong magnetic order, or give one to a crystal that really has none."], "caution": "The crystal's structure or ground state is in some doubt; see the notes after the results.", "structure": {"cell": {"a": 7.231, "b": 7.626, "c": 8.53, "beta": 108.35}, "sites": [["Pd", "4e", 0.0873, 0.1907, 0.4407], ["Pa", "4e", 0.2276, 0.625, 0.4201], ["S", "4e", 0.1118, 0.5663, 0.7003], ["S", "4e", 0.2335, 0.5666, 0.1062], ["S", "4e", 0.3971, 0.1835, 0.9973]], "relaxed_in": "r²SCAN", "starting_structure": "a calculated one from the Alexandria database"}, "values": {"sites": {"Pd": {"Vzz_1e21_V_per_m2": null}, "Pa": {"Vzz_1e21_V_per_m2": null}, "S1": {"Vzz_1e21_V_per_m2": 7.56, "asymmetry": 0.12, "Vzz_axis": "towards a neighbouring Pd", "isotope": "33S", "quadrupole_coupling_size_MHz": 12.7, "highest_NQR_line_MHz": 6.35}, "S2": {"Vzz_1e21_V_per_m2": -5.86, "asymmetry": 0.58, "Vzz_axis": "at 88° to its shortest bond (to Pd)", "isotope": "33S", "quadrupole_coupling_size_MHz": 9.84, "highest_NQR_line_MHz": 5.18}, "S3": {"Vzz_1e21_V_per_m2": 5.63, "asymmetry": 0.1, "Vzz_axis": "towards a neighbouring Pd", "isotope": "33S", "quadrupole_coupling_size_MHz": 9.46, "highest_NQR_line_MHz": 4.74}}}, "ground_state": {"method": "r²SCAN", "program": "dft", "energy_above_hull_meV_per_atom": 67, "magnetic_order": "antiferromagnetic"}, "notes_on_the_results": {"notes": ["In 10²¹ V/m², Vzz comes out as +2.11 (asymmetry 0.77) at Pd. That isn't given as a value, since it's what is left of large parts that cancel, on which our codes have disagreed.", "In 10²¹ V/m², Vzz comes out as +12.4 (asymmetry 0.63) at Pa. That isn't given as a value, since the f shell may be partly filled, and this calculation can't be relied on for which of its orbitals are filled.", "By Löwdin's projections, S1's p orbital along the axis of Vzz holds 1.42 electrons, and the two across it 1.52 each on average; S2's p orbital along the axis of Vzz holds 1.53 electrons, and the two across it 1.46 each on average; S3's p orbital along the axis of Vzz holds 1.39 electrons, and the two across it 1.52 each on average. These counts move charge from anions to cations, so they compare only between sites with like neighbours, and to about 0.03 electron. In our tests an imbalance of under 0.2 electron followed the gradient poorly.", "The remaining notes are on the crystal's structure and ground state.", "The ground state's band edges weren't searched for again with spin–orbit coupling, so its gap with that may be too wide.", "In r²SCAN, a gap as narrow as this crystal's is often half the real one, or less."]}, "run_times": {"this_property": ["r²SCAN single point with electric field gradients (40 atoms, 96 k-points, spin-polarised): 12 min on 16 vCPUs (Intel Xeon).", "r²SCAN single point (40 atoms, 96 k-points, spin-polarised): 15 min on 16 vCPUs (Intel Xeon).", "Together these used 7.1 vCPU-hours."]}}